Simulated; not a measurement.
{"formula": "Pr2NiZrO6", "space_group": "P2_1/c", "property": "relaxed structure and formation energy", "method": {"name": "r²SCAN+U (U = 2.4 eV on Ni)", "program": "our DFT code", "known_error": "On oxides and halides with a U in our tests, it missed measured formation enthalpies by 0.03 eV per atom and volumes by 1% on average. Its competing phases and elements may have used any of our builds. Put on one zero, their energies agreed within 0.13 meV per atom in nine of ten, but about one magnetic run in fifty ended in another state."}, "notes": ["A learned potential took the relaxation's first steps, and DFT finished it. No distortion of lower symmetry was looked for, except any that an order of spins or orbitals brings, so the crystal may be unstable against one.", "The hull is built from a list of measured and predicted phases of these elements, in the same method. Most of those were relaxed by a learned potential and then loosely by DFT, which in a few left the potential's cell as it was.", "The energies of the metals with a U, and of O₂, F₂ and Cl₂, each have a shift that is fitted to measured formation enthalpies.", "A label such as O1 counts that element's sites, in the structure's order.", "Our list of phases has no other structure of this formula, so none was compared.", "Pr is calculated as trivalent, with its 4f electrons held in the core, so their moment and levels are left out. Its PAW file is pslibrary's, regenerated with an added f projector that was set by agreement with VASP.", "Holding 4f in the core leaves false steps in formation energy from one lanthanide to the next. In our tests against measurement, and relative to La₂O₃, the sesquioxides in plain r²SCAN are bound too weakly by 0.4 eV for each Pr, 0.25 for Nd and 0.1 for Sm, and too strongly by up to 0.1 for Tb to Er and 0.2 for Tm. Gd's and Lu's, with 4f in the valence, are 0.15 and 0.2 too weak on that scale. The steps are smaller in alloys. The energy above the hull mostly cancels these steps. A frozen 4f shell overstates the lanthanides' contraction. In our r²SCAN tests against measured cells, insulators' volumes were typically 2% too large with Pr or Nd and 1 to 2% too small with Dy to Tm, against 0.5% too large with Y, La or Lu. Pr's filled 4f level can really lie above the anions' bands, and narrow the gap greatly. Pr₂O₃'s measured optical gap is 3.9 eV (quoted by Boust et al., arXiv:2110.00400), while in our test HSE06 gave 5.3 with Pr's 4f shell frozen.", "Its gap is called direct or indirect in the zone of the magnetic cell, which is twice as large as the crystal's primitive cell and folds its bands.", "In our tests on oxides of divalent Mn or Ni, the gap in r²SCAN with a U was mostly too narrow, by up to 1.8 eV.", "r²SCAN+U can choose the wrong magnetic order, or give one to a crystal that really has none."], "structure": {"cell": {"a": 5.595, "b": 5.804, "c": 9.717, "beta": 124.47}, "sites": [["Pr", "4e", 0.2329, 0.056, 0.7486], ["Ni", "2a", 0, 0, 0], ["Zr", "2d", 0.5, 0, 0.5], ["O", "4e", 0.1492, 0.2005, 0.4481], ["O", "4e", 0.2453, 0.7047, 0.4453], ["O", "4e", 0.3517, 0.0341, 0.2498]], "relaxed_in": "r²SCAN+U (U = 2.4 eV on Ni)", "before_relaxation": {"source": "a calculated one from the Open Quantum Materials Database", "space_group": "P2_1/c", "cell": {"a": 5.572, "b": 5.785, "c": 9.697, "beta": 124.54}, "sites": [["Pr", "4e", 0.2335, 0.0564, 0.7488], ["Ni", "2a", 0, 0, 0], ["Zr", "2d", 0.5, 0, 0.5], ["O", "4e", 0.1444, 0.2009, 0.4471], ["O", "4e", 0.2441, 0.7017, 0.4447], ["O", "4e", 0.352, 0.0354, 0.248]]}}, "values": {"formation_energy_eV_per_atom": -3.25, "energy_above_hull_meV_per_atom": 8, "band_gap_eV": 4.2, "gap_is_direct": true, "least_direct_gap_eV": 4.2, "density_g_per_cm3": 6.74, "volume_Å3_per_atom": 13.01, "magnetic_order_without_4f_moments": "antiferromagnetic", "kind_of_order_is_decided_in_this_method": true, "net_moment_without_4f_moments_μB_per_formula_unit": 0.0, "dimensions_of_bonding": 3, "is_polar": false, "nearest_neighbours_Å": {"Zr–O": 2.08, "Ni–O": 2.1, "Pr–O": 2.37}, "neighbours": {"Pr": "8 O at 2.37 to 2.88 Å [1 more O at 3.32 Å]", "Ni": "6 O (4 at 2.10 and 2 at 2.11 Å) [NiO₆ octahedron]", "Zr": "6 O (2 at 2.08, 2 at 2.09 and 2 at 2.10 Å) [ZrO₆ octahedron]", "O1": "1 Zr at 2.08 Å, 1 Ni at 2.11 Å (Zr–O–Ni 148°) and 3 Pr (1 at 2.41, 1 at 2.65 and 1 at 2.81 Å)", "O2": "1 Zr at 2.10 Å, 1 Ni at 2.10 Å (Zr–O–Ni 148°) and 3 Pr (1 at 2.41, 1 at 2.63 and 1 at 2.88 Å)", "O3": "1 Zr at 2.09 Å, 1 Ni at 2.10 Å (Zr–O–Ni 146°) and 2 Pr at 2.37 and 2.47 Å"}, "shortest_distances_of_other_pairs_Å": {"Pr–Ni": 3.26, "Pr–Zr": 3.27, "Pr–Pr": 3.91}, "lowest_mixture_of_other_formulas": [{"formula": "Pr2Zr2O7", "space_group": "Fd-3m", "share_of_atoms": 0.55, "formation_energy_eV_per_atom": -3.822, "structure_is_from": "the Materials Project"}, {"formula": "Pr2O3", "space_group": "Ia-3", "share_of_atoms": 0.25, "formation_energy_eV_per_atom": -3.637, "structure_is_from": "the Materials Project"}, {"formula": "NiO", "space_group": "Fm-3m", "share_of_atoms": 0.2, "formation_energy_eV_per_atom": -1.234, "structure_is_from": "the Materials Project"}], "energy_above_that_mixture_meV_per_atom": 8}, "notes_on_the_results": {"notes": ["Through its 8 O, Pr shares faces with 1 Ni and 1 Zr, edges with 4 Pr, 2 Ni and 2 Zr, and corners with 6 Pr, 1 Ni and 1 Zr. Through its 6 O, Ni shares faces with 2 Pr, edges with 4 Pr, and corners with 2 Pr and 6 Zr. Through its 6 O, Zr shares faces with 2 Pr, edges with 4 Pr, and corners with 2 Pr and 6 Ni.", "The formation energy is relative to double hcp Pr, Ni's fitted energy, ω-Zr (not its usual form) and O₂'s fitted energy.", "Occupations of the d shells' natural orbitals, out of 1 for each spin, with U = 2.4 eV on Ni: Ni, majority 1.00 × 2, 0.99 × 3 and minority 1.00, 0.99 × 2, 0.14 × 2."]}, "run_times": {"relaxation_and_ground_state": ["The learned potential PET-OMat, first guess at the structure, which DFT may not use (20 atoms): 8 s on 4 vCPUs (Intel Xeon).", "Our DFT code, r²SCAN+U single point, 5 runs (20 atoms): from 12 s (36 k-points, light settings) to 24 s (36 k-points, spin-polarised, light settings) on 4 vCPUs (AMD EPYC), summing to 1.7 min.", "Our DFT code, r²SCAN+U single point, 10 runs (spin-polarised): from 9 s (20 atoms, 36 k-points, light settings) to 44 s (40 atoms, 80 k-points) on 16 vCPUs (AMD EPYC), summing to 3.7 min.", "Our DFT code, r²SCAN+U relaxation (20 atoms, 36 k-points, spin-polarised, 6 steps): 15 s on 16 vCPUs (AMD EPYC).", "Our DFT code, r²SCAN+U single point with band energies, 2 runs (40 atoms, 80 k-points, spin-polarised): 64 s (bands at 37 k-points) and 2.2 min (bands at 74 k-points) on 16 vCPUs (AMD EPYC).", "Together these used 2.1 vCPU-hours."]}}